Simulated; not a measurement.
{"subject": "Segregation of B to the coincidence interface of Rh(111) with β-Si3N4(0001)", "series": ["Guests at the coincidence interface of Rh(111) with β-Si3N4(0001), in which the guest changes", "B at the interfaces of Rh (fcc), in which the other material or the faces that meet changes"], "method": "Plane-wave PAW r²SCAN, at a cutoff of 510 eV, with no spin–orbit coupling, zero-point energy or entropy. The periodic cell has 293 sites and one guest for every 1.56 nm² of the interface, 13.4 Å from its images. Its size is fixed, and its second interface, whose atoms are held, is 10.7 Å away across the Rh. The learned potential PET-MAD proposed forms at the interface from 216 starts. r²SCAN relaxed 18 of those forms, mostly the likeliest to be lowest. The perfect crystal, in a cell of 108 sites, was searched likewise. The starts had the guest both on sites and in holes, and an atom that it replaces goes to the perfect crystal. A guest beside a vacancy wasn't tried, and a large one may lie lower there. Nor was it tried on the sites of the Si3N4 or inside that, where it may lie lower. Relaxations ran to 0.015 eV/Å, looser than the program's default, on 2 k-points with a Gaussian smearing of 0.25 eV. Each energy is a single point on 19 k-points, at a smearing of 0.15 eV, with a search for lower electronic states, extrapolated to no smearing. In those the program solves a few k-points and interpolates to the rest, which isn't its default, and the search's trials take a coarser mesh. The other cells' meshes are about as dense. The other methods are such single points on r²SCAN's lowest structures, scaled to their own volume of Rh: PBEsol (480 eV, lengths × 0.9943) and RPBE (480 eV, lengths × 1.0142). Neighbours are an element's atoms up to 1.25 times as far as its nearest. A segregation energy is a form's energy less that of the guest's lowest form in the perfect crystal, so a negative one means that the interface binds it. Whether the guest would dissolve or precipitate isn't tested.", "known_errors": "In our tests on 6 cases at interfaces, twice the area moved the lowest segregation energy by 0.04 eV on average (8% of the mean size, and at most 0.11 eV), and the change in the work of separation by 0.07 eV on average (8% of the mean size, and at most 0.18 eV). Harder searches on other potentials found a form over 0.05 eV lower, in the bulk or at the interface, in none of 20 random cases, and on the faces in 4 of 20. None of those tests had a compound wire or SiO2. ", "lab_check": "Too few measurements could be compared to pass or fail our segregation energies at interfaces. Against the only one, a loosely measured enthalpy at Al's interface with Al₂O₃, r²SCAN bound the guest too weakly, by 57% of the measured size.", "clean_interface": {"method": "r²SCAN", "surface_cells_of_wire_and_partner": [25, 3], "angle_between_their_shortest_lattice_vectors_deg": 30.0, "wire_strain_percent": 0, "partner_principal_strains_percent": [2.0, 2.0], "wire_thickness_A": 10.7, "partner_thickness_A": 12.0, "wire_atoms_in_a_full_layer": 25, "wire_atoms_added_at_the_interface": 0, "wires_outer_layers": [{"atoms": 25, "spacing_from_the_partners_first_layer_A": 1.95}], "pairs_across_the_interface": {"Rh-N": {"shortest_A": 2.08, "within_2.56_A": {"pairs_per_nm2": 11.5, "mean_A": 2.2}}, "Rh-Si": {"shortest_A": 2.26, "within_3.04_A": {"pairs_per_nm2": 19.2, "mean_A": 2.67}}}, "work_of_separation_J_m2": 2.5, "work_of_parting_one_layer_within_the_wire_J_m2": 3.88, "found_by": "learned potentials' searches over translations and the number of the wire's atoms, with the lowest forms relaxed in r²SCAN. The orientation and termination were chosen, and the interface was kept sharp."}, "in_the_perfect_crystal": [{"form": "interstitial", "r²SCAN": {"nearest_site_of_the_clean_cell_A": 1.9, "guest_to_neighbours_A": {"Rh": [2.03, 2.03, 2.03, 2.03, 2.03, 2.03]}, "guest_Voronoi_volume_A3": 8.3, "largest_move_of_the_host_A": 0.13, "guest_Bader_charge_e": 0.31}}, {"form": "in place of Rh", "r²SCAN": {"site_without_the_guest": {"neighbours": "12 Rh at a mean 2.69 Å", "Voronoi_volume_A3": 13.7}, "guest_off_that_site_A": 1.3, "guest_to_neighbours_A": {"Rh": [2.03, 2.03, 2.03, 2.03, 2.5]}, "guest_Voronoi_volume_A3": 12.1, "largest_move_of_the_host_A": 0.06, "guest_Bader_charge_e": 0.33, "above_the_lowest_eV": 1.23}}], "at_the_interface": [{"form": "interstitial, 0.2 Å from the plane, towards the Si3N4", "such_places_per_nm2": 1.92, "r²SCAN": {"nearest_site_of_the_clean_cell_A": 1.32, "guest_to_neighbours_A": {"N": [1.4]}, "guest_Voronoi_volume_A3": 10.1, "largest_move_of_the_host_A": 0.29, "guest_Bader_charge_e": 1.12, "segregation_energy_eV": -0.88}}, {"form": "interstitial, 0.6 Å from the plane, towards the Si3N4", "such_places_per_nm2": 1.92, "r²SCAN": {"nearest_site_of_the_clean_cell_A": 1.64, "guest_to_neighbours_A": {"N": [1.51, 1.7], "Rh": [2.03, 2.14]}, "guest_Voronoi_volume_A3": 9.2, "largest_move_of_the_host_A": 0.24, "guest_Bader_charge_e": 1.29, "segregation_energy_eV": -0.79}}, {"form": "interstitial, 0.4 Å from the plane, towards the Si3N4", "such_places_per_nm2": 0.64, "r²SCAN": {"nearest_site_of_the_clean_cell_A": 1.85, "guest_to_neighbours_A": {"N": [1.54], "Rh": [2.07, 2.07, 2.07]}, "guest_Voronoi_volume_A3": 9.9, "largest_move_of_the_host_A": 0.31, "guest_Bader_charge_e": 0.94, "segregation_energy_eV": -0.79}}, {"form": "interstitial, 0.2 Å from the plane, towards the Si3N4", "such_places_per_nm2": 1.92, "r²SCAN": {"nearest_site_of_the_clean_cell_A": 1.23, "guest_to_neighbours_A": {"N": [1.41]}, "guest_Voronoi_volume_A3": 10.5, "largest_move_of_the_host_A": 0.26, "guest_Bader_charge_e": 1.06, "segregation_energy_eV": -0.78}}, {"form": "interstitial, on the plane", "such_places_per_nm2": 1.92, "r²SCAN": {"nearest_site_of_the_clean_cell_A": 1.38, "guest_to_neighbours_A": {"N": [1.4]}, "guest_Voronoi_volume_A3": 9.9, "largest_move_of_the_host_A": 0.41, "guest_Bader_charge_e": 1.06, "segregation_energy_eV": -0.64}}, {"form": "interstitial, 1.9 Å from the plane", "such_places_per_nm2": 1.92, "r²SCAN": {"nearest_site_of_the_clean_cell_A": 1.52, "guest_to_neighbours_A": {"Rh": [2.02, 2.02, 2.09, 2.1, 2.11, 2.27]}, "guest_Voronoi_volume_A3": 9.3, "largest_move_of_the_host_A": 0.72, "guest_Bader_charge_e": 0.32, "segregation_energy_eV": -0.57}}, {"form": "off its site, on the plane, with one Rh site (the tightest) left empty 1.6 Å away", "such_places_per_nm2": 1.92, "r²SCAN": {"site_without_the_guest": {"neighbours": "1 N at a mean 2.08 Å, 1 Si at a mean 2.40 Å and 9 Rh at a mean 2.69 Å", "Voronoi_volume_A3": 12.8}, "guest_off_that_site_A": 1.56, "guest_to_neighbours_A": {"N": [1.39]}, "guest_Voronoi_volume_A3": 12.2, "largest_move_of_the_host_A": 0.2, "guest_Bader_charge_e": 1.2, "segregation_energy_eV": -0.55}}, {"form": "interstitial, 0.5 Å from the plane, towards the Si3N4", "such_places_per_nm2": 0.64, "r²SCAN": {"nearest_site_of_the_clean_cell_A": 1.82, "guest_to_neighbours_A": {"N": [1.53], "Rh": [2.04, 2.04, 2.04]}, "guest_Voronoi_volume_A3": 10.1, "largest_move_of_the_host_A": 0.3, "guest_Bader_charge_e": 0.97, "segregation_energy_eV": -0.54}}, {"form": "interstitial, on the plane", "such_places_per_nm2": 1.92, "r²SCAN": {"nearest_site_of_the_clean_cell_A": 1.21, "guest_to_neighbours_A": {"N": [1.42]}, "guest_Voronoi_volume_A3": 9.8, "largest_move_of_the_host_A": 0.4, "guest_Bader_charge_e": 1.12, "segregation_energy_eV": -0.5}}, {"form": "interstitial, 1.9 Å from the plane", "such_places_per_nm2": 0.64, "r²SCAN": {"nearest_site_of_the_clean_cell_A": 1.87, "guest_to_neighbours_A": {"Rh": [2.03, 2.03, 2.03, 2.08, 2.08, 2.08]}, "guest_Voronoi_volume_A3": 8.7, "largest_move_of_the_host_A": 0.17, "guest_Bader_charge_e": 0.2, "segregation_energy_eV": -0.46}}, {"form": "interstitial, 2.0 Å from the plane", "such_places_per_nm2": 1.92, "r²SCAN": {"nearest_site_of_the_clean_cell_A": 1.86, "guest_to_neighbours_A": {"Rh": [2.01, 2.02, 2.04, 2.05, 2.07, 2.08]}, "guest_Voronoi_volume_A3": 8.6, "largest_move_of_the_host_A": 0.2, "guest_Bader_charge_e": 0.24, "segregation_energy_eV": -0.44}}, {"form": "interstitial, 0.3 Å from the plane, towards the Si3N4", "such_places_per_nm2": 1.92, "r²SCAN": {"nearest_site_of_the_clean_cell_A": 1.71, "guest_to_neighbours_A": {"N": [1.43], "Rh": [1.93, 2.09, 2.14]}, "guest_Voronoi_volume_A3": 11.2, "largest_move_of_the_host_A": 0.39, "guest_Bader_charge_e": 1.02, "segregation_energy_eV": -0.4}}, {"form": "interstitial, 2.0 Å from the plane", "such_places_per_nm2": 1.92, "r²SCAN": {"nearest_site_of_the_clean_cell_A": 1.81, "guest_to_neighbours_A": {"Rh": [2.0, 2.01, 2.02, 2.03, 2.05, 2.11]}, "guest_Voronoi_volume_A3": 8.5, "largest_move_of_the_host_A": 0.22, "guest_Bader_charge_e": 0.34, "segregation_energy_eV": -0.32}}, {"form": "interstitial, 1.9 Å from the plane", "such_places_per_nm2": 1.92, "r²SCAN": {"nearest_site_of_the_clean_cell_A": 1.65, "guest_to_neighbours_A": {"Rh": [2.01, 2.03, 2.09, 2.1, 2.11, 2.15]}, "guest_Voronoi_volume_A3": 9.2, "largest_move_of_the_host_A": 0.68, "guest_Bader_charge_e": 0.27, "segregation_energy_eV": -0.31}}, {"form": "interstitial, 1.9 Å from the plane", "such_places_per_nm2": 1.92, "r²SCAN": {"nearest_site_of_the_clean_cell_A": 0.88, "guest_to_neighbours_A": {"Rh": [1.92, 2.01, 2.07, 2.16, 2.39]}, "guest_Voronoi_volume_A3": 10.3, "largest_move_of_the_host_A": 1.05, "guest_Bader_charge_e": 0.47, "segregation_energy_eV": -0.3}}, {"form": "interstitial, 2.1 Å from the plane", "such_places_per_nm2": 1.92, "r²SCAN": {"nearest_site_of_the_clean_cell_A": 1.75, "guest_to_neighbours_A": {"Rh": [1.97, 2.03, 2.03, 2.06, 2.09, 2.12]}, "guest_Voronoi_volume_A3": 8.7, "largest_move_of_the_host_A": 0.22, "guest_Bader_charge_e": 0.35, "segregation_energy_eV": -0.23}}, {"form": "interstitial, 1.8 Å from the plane", "such_places_per_nm2": 1.92, "r²SCAN": {"nearest_site_of_the_clean_cell_A": 1.07, "guest_to_neighbours_A": {"Rh": [1.98, 2.01, 2.04, 2.22, 2.23]}, "guest_Voronoi_volume_A3": 10.2, "largest_move_of_the_host_A": 0.98, "guest_Bader_charge_e": 0.37, "segregation_energy_eV": -0.2}}], "lowest_form": {"segregation_energy_eV": {"r²SCAN": -0.88, "PBEsol": -0.86, "RPBE": -0.79}, "agreement": "The methods agree on the sign. In r²SCAN, PBEsol and RPBE the interface binds the guest. They span 0.09 eV, or 10% of the largest."}, "cohesion": {"method": "The cell is parted between its two materials by 13 Å of vacuum, with a dipole correction, and relaxed. The change in the work of separation is the guest's energy on the faces less that in its lowest form at the interface (Rice and Wang's measure), so a positive one strengthens it and a negative one embrittles it. This is ideal brittle parting, with no plasticity, and it matters only as far as the guest gathers there. r²SCAN relaxed 9 of the potential's forms on the faces. The two materials stay joined at the cell's second interface.", "lab_check": "This sort missed its lab check, of the sign of a guest's effect on adhesion. With the guest in the lowest form that counted on either face, r²SCAN (in some cases r²SCAN+rVV10) had the right sign in 12 of 13 cases where it lowers a measured adhesion, and in 6 of 11 where it raises one (3 of 11 before we found values on oxides' faces unsound, and stopped counting them). With the guest kept on the wire's face those were 9 of 13 and 9 of 11. Most of the measurements are loose, and a bare face can be far more reactive than a real one.", "doubts": ["Some of these results are doubtful; see the notes after them."], "with_the_guest_on_the_face_of_the_wire": {"form": "added, 0.9 Å beneath the outermost plane of the face of Rh", "r²SCAN": {"guest_to_neighbours_A": {"Rh": [2.01, 2.01, 2.01, 2.07, 2.08, 2.08]}, "guest_Voronoi_volume_A3": 8.5, "largest_move_of_the_host_A": 0.25, "guest_Bader_charge_e": 0.32, "change_in_work_function_eV": 0.0, "segregation_energy_eV": -0.35}, "change_in_work_of_separation_eV_per_guest": {"r²SCAN": 0.53, "PBEsol": 0.54, "RPBE": 0.54}, "at_this_coverage": {"r²SCAN": {"J_m2": 0.05, "percent_of_the_clean_work": 2.2}}, "agreement": "The methods agree on the sign. In r²SCAN, PBEsol and RPBE it raises the work of separation of the interface. They span 0.01 eV, or 2% of the largest."}, "with_the_guest_on_the_face_of_the_other_material": {"form": "added, in the outermost plane of the face of Si3N4", "r²SCAN": {"guest_to_neighbours_A": {"N": [1.5, 1.55]}, "largest_move_of_the_host_A": 0.71, "guest_Bader_charge_e": 0.94, "change_in_work_function_eV": -0.24}, "at_this_coverage": {"r²SCAN": {"J_m2": 0.07, "percent_of_the_clean_work": 2.8}}}, "notes_on_the_results": {"doubts": ["Relaxed again without the guest, the host of the form on the Si3N4 ends in another form, 0.67 eV below the clean parted cell in r²SCAN. The guest's energies there count from that host. If it takes that form only once the guest has gone, they're too high by as much.", "In r²SCAN, on the faces, the cell without the guest is magnetic, which may be an artefact.", "So its faces are metastable, and the value of a guest that disturbs them is unsure by up to about 0.7 eV.", "The bare Si3N4 is rough and soft. "]}}, "structure": {"about": "The lowest form at the interface, relaxed in r²SCAN, in Å, from the guest outwards. The interface is normal to z.", "cell": [[13.437, 0.0, 0.0], [-6.718, 11.637, 0.0], [0.0, 0.0, 22.73]], "atoms": "B 0.00 0.00 0.00; N -0.11 -0.89 1.07; Rh 1.34 0.70 -1.24; Rh -1.43 0.77 -1.20; Rh -0.19 -1.71 -1.32; Si -0.78 0.02 2.35; N -0.09 1.61 2.15; Si 0.50 -2.53 0.80; Si 2.92 -0.53 0.75; N 2.27 -2.20 0.82; Si 1.67 1.84 2.15; N 2.42 0.26 2.21; Rh 2.52 -1.71 -1.28; Rh 0.00 3.10 -1.23; N -2.50 0.11 2.27; Rh -2.81 -1.54 -1.15; Si -3.41 0.06 0.79; N 2.17 2.81 0.85; Rh -0.05 1.55 -3.41; Rh 1.27 -0.78 -3.44; Rh -1.46 -0.74 -3.42; N -2.26 2.99 0.86; N -0.31 -0.88 3.74; Si -1.17 3.01 2.15; N -0.09 -3.35 2.21; Rh 2.62 2.95 -1.18; Rh 4.00 0.70 -1.13; Rh -2.59 3.13 -1.19; Rh 1.17 -4.02 -1.04; Rh -1.51 -3.92 -1.05; Rh -4.12 0.93 -1.26; Si 0.40 -2.48 3.66; Rh 2.68 1.54 -3.42; Rh -0.05 -3.14 -3.38; Si 2.88 -0.66 3.62; Rh -2.76 1.61 -3.44; N -4.47 -1.31 0.76; N 4.64 -0.77 0.73; N 2.15 -2.27 3.60; N -4.53 1.46 0.83; N -0.16 4.44 2.21; N 2.16 2.64 3.64; Si 3.28 -3.68 0.76; Si -3.54 0.16 3.67; Si -3.94 3.17 0.81; N -2.11 3.02 3.63; Si -0.80 -0.01 5.14; Rh 3.97 -0.80 -3.38; Rh 1.32 3.86 -3.39; N -2.18 -4.79 0.73; Si 3.20 4.17 0.83; N -0.09 1.59 5.08; Rh -1.36 3.92 -3.36; Si -1.13 -4.77 2.13; Rh -2.73 -3.08 -3.42; Si 0.27 5.30 0.78; Rh 2.63 -3.14 -3.47; Rh -4.12 -0.74 -3.38; N 2.17 -5.05 0.72; Rh -0.08 0.01 -5.60; Si 1.66 1.78 5.06; N 2.40 0.18 5.08; Rh 5.30 -1.58 -1.07; N -2.55 0.16 5.11; Rh -1.33 5.45 -1.11; Rh 1.45 5.40 -1.25; Rh -5.44 -1.51 -1.06; Rh 4.04 -3.89 -1.36; Rh -4.13 -3.82 -1.37; Si -5.06 -2.11 2.17; N 4.62 -0.86 3.61; N 2.04 5.54 0.84; N -4.56 -1.26 3.63; Si -1.12 3.01 5.06; Si -3.90 -4.49 0.77; N 4.19 -3.69 2.23; N -4.56 1.59 3.62; Si 5.62 -0.86 2.15; N -0.09 -3.33 5.08; Si 3.18 -3.70 3.64; N -4.35 -3.69 2.24; Rh 2.64 0.00 -5.58; Rh 1.27 -2.31 -5.59; Si -3.86 3.21 3.64; Rh 1.30 2.33 -5.60; Rh -1.40 -2.31 -5.60; Rh -2.77 0.01 -5.58; Rh -1.40 2.35 -5.60; N 4.22 4.09 2.22; N -2.10 -4.73 3.60; Si 3.20 4.05 3.64; N -4.41 4.07 2.22; Si 0.40 5.29 3.63; Rh -5.46 3.25 -1.06; Rh 3.99 3.88 -3.28; Si -6.32 1.32 0.77; Rh 5.30 1.57 -3.42; Rh -4.09 3.90 -3.27; Rh 1.30 -5.44 -3.39; Rh -1.40 -5.42 -3.39; N -0.32 -0.89 6.54; N 2.16 -5.13 3.60; Rh -5.45 1.59 -3.46; N -0.10 4.44 5.08; Rh -4.02 5.48 -1.02; N 2.15 5.46 3.61; Rh -6.80 0.73 -1.37; Si -3.85 -4.57 3.65; Si 0.41 -2.49 6.53; Si -1.12 -4.76 5.05; Rh 5.35 -3.07 -3.42; Si 2.87 -0.69 6.53; N -6.80 0.53 2.23; Rh -0.05 -4.63 -5.55; Rh 3.98 -2.31 -5.60; N 2.16 -2.30 6.54; Rh -0.05 4.67 -5.56; Rh 3.97 2.35 -5.61; Rh -4.09 -2.32 -5.59; Rh -4.08 2.36 -5.59; N 6.64 -2.28 2.12; N 2.18 2.61 6.51; Si 5.91 -3.87 2.16; Si -6.31 1.41 3.65; Si -3.53 0.17 6.55; Si -5.06 -2.11 5.07; N -2.10 3.03 6.50; Rh 6.66 -0.81 -3.42; N 4.17 -3.72 5.08; Rh 3.98 -5.45 -3.42; N -6.95 2.95 0.74; Si 5.60 -0.87 5.06; N -4.32 -3.71 5.09; Rh 2.62 4.64 -5.56; Rh 5.32 0.02 -5.59; N 4.18 4.03 5.08; Rh 2.63 -4.67 -5.60; Rh -2.74 4.65 -5.57; Rh -2.74 -4.64 -5.60; Rh 6.68 -3.87 -1.09; Rh -5.43 0.01 -5.59; N -4.33 4.06 5.08; Rh 1.29 0.79 -7.75; Si -5.08 5.68 2.13; Rh -1.42 0.78 -7.76; N 6.34 -4.75 0.75; Si -0.80 -0.02 7.96; Rh -0.05 -1.51 -7.87; N 4.62 -0.86 6.50; N -4.55 -1.27 6.51; N -0.08 1.58 7.97; N -4.57 1.58 6.55; Si 3.20 -3.71 6.54; Si -3.85 3.19 6.52; Si 1.67 1.76 7.94; N -2.10 -4.73 6.49; Si 3.20 4.04 6.52; N 2.38 0.15 7.98; Rh 2.61 -1.52 -7.76; Rh -0.07 3.13 -7.75; Rh -2.76 -1.55 -7.76; N -2.54 0.17 7.99; Si 0.41 5.27 6.53; N -7.04 3.01 3.60; Rh -6.79 3.88 -3.39; N -6.82 0.56 5.08; Si -1.11 3.01 7.94; N 2.18 -5.14 6.49; N -0.08 -3.34 7.95; N 6.63 -2.29 5.06; Rh -8.08 3.02 -1.04; Si -7.48 3.87 2.13; Si 5.92 -3.90 5.06; Rh 1.25 -3.83 -7.73; N 6.40 -4.74 3.62; Rh 3.98 0.79 -7.75; Rh -6.78 5.41 -1.26; N 2.16 5.46 6.54; Rh -4.08 0.79 -7.76; Rh -1.42 -3.85 -7.79; Rh 2.59 3.12 -7.87; Si -3.85 -4.56 6.54; Rh -2.74 3.10 -7.86; N -6.80 5.48 2.04; Rh 5.30 -4.65 -5.58; Rh -5.43 4.65 -5.54; Rh 6.65 -2.31 -5.67; Si -5.05 5.66 5.05; Rh -6.79 2.35 -5.61; N -0.07 4.42 7.98; Rh 7.96 -3.07 -3.42; Si -6.32 1.39 6.54; Rh 6.69 -5.41 -3.37; Si -1.12 -4.76 7.93; N -0.28 -0.91 9.35; Rh 3.95 -3.87 -7.76; Rh 1.27 5.42 -7.75; Rh 5.30 -1.50 -7.80; Rh -1.42 5.45 -7.74; Rh -4.09 -3.88 -7.76; Rh -5.41 -1.55 -7.80; Si -5.05 -2.10 7.95; Si 0.44 -2.51 9.41; Si 5.59 -0.89 7.94; N 4.19 -3.74 7.98; N -4.33 -3.70 7.99; Si -7.51 3.86 5.05; N 4.18 4.03 7.95; Si 2.84 -0.72 9.45; N -4.33 4.04 7.95; Rh -5.39 3.12 -7.73; N 2.18 2.64 9.35; Rh -0.08 1.57 -9.87; N -7.04 2.99 6.49; N 2.18 -2.33 9.52; N -2.12 2.99 9.35; Rh -1.42 -0.85 -9.93; N -6.80 5.46 5.03; Si -3.51 0.20 9.45; Rh 1.28 -0.73 -10.15; N 6.40 -4.76 6.50; Rh -6.78 0.81 -7.76; Rh -4.07 5.45 -7.79; Rh 2.70 1.62 -9.93; N 4.56 -0.93 9.35; N -4.56 -1.19 9.35; Rh -0.05 -3.07 -10.01; N -6.82 0.54 7.98; N 6.64 -2.30 7.97; Rh -2.75 1.55 -10.15; Rh 2.56 -3.04 -9.89; Si -3.87 3.17 9.41; Si 5.94 -3.91 7.95; Si 3.23 -3.74 9.47; N -4.58 1.57 9.52; N -2.13 -4.77 9.34; Si 3.21 4.06 9.41; Rh -1.50 3.95 -9.93; Rh 7.99 -4.64 -5.59; Rh -9.33 5.35 -1.04; Si -0.74 -0.06 10.78; Si 0.45 5.24 9.45; Rh 3.98 -0.71 -10.06; N -0.08 1.57 10.74; N 2.18 -5.11 9.34; Rh -4.08 -0.80 -10.06; Rh -8.14 4.67 -5.54; Rh 1.24 3.90 -10.15; Rh 6.62 -3.89 -7.80; Si -5.04 5.64 7.93; Rh -2.82 -3.18 -10.18; Si 1.68 1.82 10.78; N 2.28 0.16 10.87; N -2.48 0.24 10.87; Si -3.84 -4.54 9.47; N 2.18 5.48 9.52; Si -1.16 2.97 10.78; N -0.14 -3.38 10.73; Rh 1.26 -5.38 -9.83; Rh -1.44 -5.43 -9.83; Rh 9.38 -5.41 -3.45; Rh -5.39 1.60 -9.89; Rh 3.94 3.92 -10.01; Si -6.33 1.37 9.47; Rh -4.11 3.88 -10.01; Rh 5.16 -3.03 -9.90; Si -7.51 3.85 7.93; Rh -6.78 5.44 -7.68; Rh 5.41 1.57 -10.18; Rh -8.14 3.10 -7.79; N -0.03 4.33 10.87; N -6.80 5.46 7.94; Si -1.13 -4.75 10.75; Rh 6.76 -0.66 -9.90; N -6.99 2.97 9.34; Si -5.00 -1.98 10.82; Rh 3.90 -5.31 -10.18; Si 5.46 -0.91 10.82; N -4.17 -3.53 10.87; N 4.25 4.00 10.73; N -4.34 4.11 10.73; N 4.28 -3.96 10.87; N 6.49 -4.80 9.35; Rh -6.77 3.89 -9.83; N 6.64 -2.30 10.73; N -7.05 0.57 10.87; Si 6.03 -4.03 10.82; Rh 8.01 -3.23 -9.90; Si -5.02 5.65 10.75; Rh 6.59 -5.41 -10.06; Rh -9.50 5.40 -7.73; Si -7.51 3.82 10.75; N -6.79 5.45 10.65; Rh 9.32 -5.48 -9.89"}, "run_times": ["relaxations with the learned potential PET-MAD, which propose the guest's sites, 4 runs (108 to 293 atoms): 156 to 4,216 s each on 16 vCPUs (AMD EPYC, Intel Xeon).", "r²SCAN relaxation, 3 runs (108 to 109 atoms): 135 to 294 s each on 8 vCPUs (AMD EPYC).", "r²SCAN single point, with a search for lower electronic states, in the DFT code, 3 runs (108 to 293 atoms): 35 to 326 s each on one H200.", "r²SCAN single point, with a search for lower electronic states, in the DFT code, 23 runs (109 to 294 atoms): 37 to 426 s each on one H100.", "r²SCAN single point, with a search for lower electronic states, in the DFT code (108 atoms): 429 s on 16 vCPUs (AMD EPYC).", "PBEsol stresses of the perfect crystal, for its lattice, in the DFT code (1 atoms): 6 s on 16 vCPUs (AMD EPYC).", "PBEsol single point, with a search for lower electronic states, in the DFT code, 7 runs (108 to 294 atoms): 22 to 91 s each on one H100.", "RPBE stresses of the perfect crystal, for its lattice, in the DFT code (1 atoms): 5 s on 16 vCPUs (AMD EPYC).", "RPBE single point, with a search for lower electronic states, in the DFT code, 6 runs (109 to 294 atoms): 23 to 105 s each on one H100.", "RPBE single point, with a search for lower electronic states, in the DFT code, 3 runs (108 to 293 atoms): 24 to 97 s each on one H200.", "r²SCAN relaxation, 4 runs (292 to 293 atoms): 298 to 755 s each on 16 vCPUs (AMD EPYC).", "r²SCAN relaxation, 38 runs (293 to 294 atoms): 17 to 96 s each on one H100.", "PBEsol single point, with a search for lower electronic states, in the DFT code, 2 runs (293 atoms): 42 to 79 s each on one H200."]}